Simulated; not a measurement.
{"formula": "Pd7SnSb2", "space_group": "I4/mmm", "property": "relaxed structure and formation energy", "method": {"name": "r²SCAN", "program": "dft", "known_error": "On compounds other than oxides and halides in our tests, it missed measured formation enthalpies by 0.06 eV per atom and volumes by 1.6% on average. Its competing phases and elements may have used any of our builds. Put on one zero, their energies agreed within 0.13 meV per atom in nine of ten, but about one magnetic run in fifty ended in another state."}, "notes": ["A learned potential took the relaxation's first steps, and DFT finished it. No distortion of lower symmetry was looked for, except any that an order of spins or orbitals brings, so the crystal may be unstable against one.", "The values with spin–orbit coupling rest on a further run, with no atom moved. All the others leave it out.", "The hull is built from a list of measured and predicted phases of these elements, in the same method. Most of those were relaxed by a learned potential and then loosely by DFT, which in a few left the potential's cell as it was.", "In our tests the cohesive energies of 22 transition metals missed by 0.4 eV per atom on average, and a compound carries its elements' errors in proportion.", "The states at the Fermi level are averaged over about 0.1 eV.", "A label such as Pd1 counts that element's sites, in the structure's order.", "The formation energy is relative to fcc Pd (ferromagnetic in r²SCAN, unlike the real metal; the moments lower that metal by about 10 meV per Pd atom), grey Sn and rhombohedral Sb.", "Our list of phases has no other structure of this formula, so none was compared.", "r²SCAN puts grey tin, the reference for Sn, about 0.1 eV per atom too far below white tin, the metal (against the real difference in Mehl et al., arXiv:2010.07168). So a metal's formation energy can be about 0.1 eV too high for each Sn atom, as our fit to measured intermetallics also finds, with a wide scatter. That changes its energy above the hull only where elemental Sn is a competing phase."], "values": {"formation_energy_eV_per_atom": -0.443, "energy_above_hull_meV_per_atom": 30, "cohesive_energy_eV_per_atom": 4.15, "band_gap_eV": 0.0, "states_at_fermi_level_per_eV_per_atom": 0.27, "unenhanced_sommerfeld_coefficient_mJ_per_K2_per_mol_of_atoms": 0.64, "density_g_per_cm3": 10.25, "volume_Å3_per_atom": 17.93, "magnetic_order": "none", "formation_energy_with_spin_orbit_eV_per_atom": -0.436, "band_gap_with_spin_orbit_eV": 0.0, "states_at_fermi_level_with_spin_orbit_per_eV_per_atom": 0.27, "dimensions_of_bonding": 3, "is_polar": false, "nearest_neighbours_Å": {"Pd–Sb": 2.66, "Pd–Pd": 2.83, "Pd–Sn": 2.83}, "neighbours": {"Pd1": "8 Pd at 2.83 Å and 4 Sn at 2.85 Å [cuboctahedron]", "Pd2": "4 Sb at 2.70 Å and 4 Pd at 2.85 Å", "Pd3": "2 Sb at 2.66 Å, 6 Pd (2 at 2.83 and 4 at 2.85 Å) and 2 Sn at 2.83 Å", "Sn": "12 Pd (8 at 2.83 and 4 at 2.85 Å) [cuboctahedron]", "Sb": "8 Pd (4 at 2.66 and 4 at 2.70 Å) [distorted cube]"}, "lowest_mixture_of_other_formulas": [{"formula": "Pd8Sb3", "space_group": "R-3c", "share_of_atoms": 0.55, "formation_energy_eV_per_atom": -0.45, "structure_is_from": "the Materials Project"}, {"formula": "Pd2Sn", "space_group": "Pnma", "share_of_atoms": 0.3, "formation_energy_eV_per_atom": -0.528, "structure_is_from": "the Materials Project"}, {"formula": "Pd2Sb", "space_group": "Cmc2_1", "share_of_atoms": 0.15, "formation_energy_eV_per_atom": -0.446, "structure_is_from": "the Materials Project"}], "energy_above_that_mixture_meV_per_atom": 30}, "structure": {"cell": {"a": 4.025, "c": 22.144}, "sites": [["Pd", "2a", 0, 0, 0], ["Pd", "4d", 0, 0.5, 0.25], ["Pd", "8g", 0, 0.5, 0.0899], ["Sn", "2b", 0, 0, 0.5], ["Sb", "4e", 0, 0, 0.1687]], "relaxed_in": "r²SCAN", "before_relaxation": {"source": "a calculated one from the Alexandria database", "space_group": "I4/mmm", "cell": {"a": 4.049, "c": 22.445}, "sites": [["Pd", "2a", 0, 0, 0], ["Pd", "4d", 0, 0.5, 0.25], ["Pd", "8g", 0, 0.5, 0.0903], ["Sn", "2b", 0, 0, 0.5], ["Sb", "4e", 0, 0, 0.1689]]}}, "notes_on_the_results": {"notes": ["The relaxed crystal is itself among the listed phases, one from Alexandria.", "No lower state came from starting with parallel spins.", "Its electrons could fill whole bands, but these overlap the next by at least 1.20 eV."]}, "run_times": {"relaxation_and_ground_state": ["The learned potential PET-MAD, first guess at the structure, which DFT may not use (10 atoms): 10 s on 4 vCPUs (AMD EPYC).", "r²SCAN single point, 5 runs (10 atoms): from 9 s (243 k-points, light settings) to 20 s (576 k-points) on 4 vCPUs (AMD EPYC), summing to 74 s.", "r²SCAN relaxation, 2 runs (10 atoms): 8 s (243 k-points, 5 steps) and 12 s (576 k-points, 4 steps) on 16 vCPUs (AMD EPYC).", "r²SCAN single point with band energies (10 atoms, 256 k-points, bands at 119 k-points): 12 s on 16 vCPUs (AMD EPYC).", "r²SCAN single point with density of states (10 atoms, 147 k-points, 1,176-point k-mesh for the density of states): 22 s on 4 vCPUs (AMD EPYC).", "r²SCAN+SOC single point with density of states (10 atoms, 147 k-points, 1,176-point k-mesh for the density of states): 25 s on 16 vCPUs (AMD EPYC).", "Together these used 22 vCPU-minutes."]}}